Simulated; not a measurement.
{"formula": "Sr2Pt4InSb3", "space_group": "P-4m2", "property": "plasma frequency and Fermi velocity", "method": {"name": "r²SCAN", "program": "The DFT code and BoltzTraP2 26.3.1", "known_error": "In our tests on 28 metals, its plasma frequencies missed the measured ones by 13% in the median and were mostly too high, most of all in the magnets Fe and FeSn, at 1.7 and 2.6 times the measured."}, "notes": ["BoltzTraP2 interpolated the bands from 594 irreducible k-points. The sums over the Fermi surface are at 300 K, without spin–orbit coupling. The plasma frequency is Drude's, unscreened. All electrons are taken to have one mean free path λ, which isn't calculated. Correlations that make electrons heavier are left out."], "structure": {"cell": {"a": 4.648, "c": 10.713}, "sites": [["Sr", "2g", 0, 0.5, 0.2416], ["Pt", "1a", 0, 0, 0], ["Pt", "1b", 0.5, 0.5, 0], ["Pt", "2g", 0, 0.5, 0.6287], ["In", "1c", 0.5, 0.5, 0.5], ["Sb", "1d", 0, 0, 0.5], ["Sb", "2g", 0, 0.5, 0.874]], "relaxed_in": "r²SCAN", "starting_structure": "a calculated one from the Alexandria database"}, "values": {"plasma_frequency_eV": 4.55, "rms_fermi_velocity_1e5_m_per_s": 6.04, "resistivity_times_mean_free_path_1e-16_ohm_m2": 15.1, "lowest_plasma_frequency_eV": 3.62, "highest_plasma_frequency_eV": 4.95, "resistivity_times_mean_free_path_along_best_axis_1e-16_ohm_m2": 12.7, "resistivity_times_mean_free_path_along_worst_axis_1e-16_ohm_m2": 24.8}, "ground_state": {"method": "r²SCAN", "program": "dft", "energy_above_hull_meV_per_atom": 18, "magnetic_order": "none"}, "notes_on_the_results": {"notes": ["The plasma frequency is 4.95 eV in the ab plane and 3.62 along c, with a root mean square of 4.55. On their own k-mesh, these sums have 0.50 states per eV and atom at the Fermi level.", "The resistivity times λ is 12.7 × 10⁻¹⁶ Ω m² in the ab plane and 24.8 along c, with a harmonic mean of 15.1."]}, "run_times": {"this_property": ["r²SCAN single point with band energies (10 atoms, 196 k-points, bands at 40 k-points): 28 s on 4 vCPUs (AMD EPYC).", "r²SCAN single point with band energies, 6 runs (10 atoms, 196 k-points): from 16 s (bands at 98 k-points) to 48 s (bands at 320 k-points) on 16 vCPUs (AMD EPYC), summing to 2.9 min.", "BoltzTraP2, band interpolation and Boltzmann transport, 4 runs (10 atoms, 6 bands): from 4 s (40 irreducible k-points) to 6 s (594 irreducible k-points) on 4 vCPUs (AMD EPYC), summing to 20 s.", "Together these used 50 vCPU-minutes."]}}